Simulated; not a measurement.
{"film": "densified amorphous SiO₂", "gas": "HF", "method": "Plane-wave PAW DFT in VASP 6.6.1, at Γ, in fixed periodic cells with one neutral molecule or atom of the gas. The learned potential PET-MAD-S 1.6, with D3, proposed the sites and paths, and chose the optimiser's steps. Any structure here was then relaxed on r²SCAN+rVV10's own forces, with a cutoff of 400 eV and VASP's standard PAW datasets for most non-metals. Those settings also gave the vibrations, and leave multiple bonds such as N₂'s about 1% too long. Energies are single points at those structures, with more accurate datasets and a cutoff of 600 eV, in r²SCAN+rVV10, rev-vdW-DF2, PBE0-D3(BJ) and r²SCAN. The last lacks long-range dispersion, and any of them may prefer another site or path than the first's. Spin is assumed to be absent. Energies have no zero-point or thermal term, unless they say so.", "cells": "The film is modelled by 5 periodic cells, with no surface, which were chosen from 12 for a low energy and a wide gap. Each was built from chosen groups, with no dangling bond, by Wooten, Winer and Weaire's bond switching on our own rough springs, at a chosen 2.7 g/cm³, so its chemistry is assumed, and a deposited film has more defects. The learned potential PET-MAD-S 1.6 then relaxed each, with or without a brief anneal, and kept whichever of 40 or more local disturbances lowered it, and r²SCAN+rVV10 relaxed it to zero stress. This case tried 5 of them, with their atoms relaxed again in VASP.", "check_against_measurements": "This case has no verdict of its own. r²SCAN+rVV10's medians, with zero-point energy, were compared with measurements by marks that were set beforehand. Plain, melt-quenched amorphous SiO₂ passes, against silica glass. For He, Ne, H₂, O₂, Ar and N₂ the barriers to diffusion are off by 0.11 eV (14%) on average, and the permeabilities, at 200 to 1,000 °C, by a factor of 5. With Kr too, the permeabilities' activation energies are off by 0.16 eV (19%). Ar's barriers are too high, and O₂'s and N₂'s too low. SiO₂ of ordinary density that was built by bond switching is too open: its permeabilities are about 30 times too high, and their activation energies just miss their mark of 25%. A looser set of four barriers to diffusion, whose real films may differ from these cells, is off by 44%, and misses its mark of 35%. He's in amorphous ZrSiO₄ is within 1%, and water's is too low by under 10% in SiO₂ and by about a quarter in porous SiCOH, but H₂'s in hydrogenated carbon is six times too high. Against membranes that probably have pores or defects, with no mark, the activation energies of He and H₂ in SiC:H are six to eight times too high, and in the most methylated SiCOH, He's is about 20% too high and CO₂'s a third of the measured one. So a deposited film may pass a gas far more easily than these cells do.", "known_errors": "These are of the barrier to permeation in r²SCAN+rVV10, with percentages of the values' mean size. A case's cells scatter by 0.42 eV (37%) on average, as a standard deviation, so a median of five is itself rough. In cells of 22 films, nearly all of light elements, eight k-points or single points in a second code (our DFT code) each moved it by under 0.01 eV (under 1%) on average. Relaxing at the final settings moved it by 0.02 eV (1%), mostly through one cell that fell by a fifth. In the learned potential, eight copies of the cell with one molecule lowered it by 0.04 eV (3%) on average, and by up to 0.12 eV, in the 20 that converged. A harder search from another seed gave the same value, to 0.03 eV, in 24 of 28 cells, a lower one in two, a higher one in one, and no path in one. ", "film_alone": {"atoms_in_a_cell": {"Si": 40, "O": 80}, "density_g_per_cm3": 2.55, "median_gap_at_Γ_eV": {"r²SCAN+rVV10": 6.13, "rev-vdW-DF2": 5.42, "PBE0-D3(BJ)": 8.2, "r²SCAN": 6.24}}, "definitions": "A cell's path is the lowest that was found on which the gas can go on without end, in any one direction, through the periodic film. A window is a narrow place between two voids, and a top is a maximum of the energy along a path. The barrier to permeation is the highest top's energy minus the free gas's, and is negative where the whole path lies below that. The barrier to diffusion is that top's energy minus the cell's lowest site's, for a gas that has come to equilibrium among the sites. The gas has to stay whole, with no new covalent bond, though it may bind to a metal's ion, and H₂O, NH₃, HF and H₂ to any cation. Nothing here includes pinholes, cracks, grain boundaries, pores wider than a cell or transport after a reaction, any of which can carry far more in a real film. The potential searched the windows, dropping any hop in which the gas reacts, and it alone shows that a path joins up. DFT converged those of its tops that could be the highest, and their rivals, and then relaxed to both sides of the highest. A ring is a loop of the film's bonds at that top. The gas is followed in straight lines from the top to the minima on both sides, and may cross the smallest ring well before or after the top, which counts only if that ring is still whole. A larger ring is also named if one was found around the gas at the top. A top's lowest vibration is taken for the one along the path, and is left out. The gas's vibrations are harmonic, with the film held. One whose force constant is negative or under 0.05 eV/Å² is listed as soft, and is raised to that wherever it's used. The film's strain energy is that of its atoms as they stand, with the gas taken away, minus the relaxed film's. Two of the film's atoms count as bonded up to 0.33 Å beyond their covalent radii's sum, but not a metal to a metal, Si or Ge, nor two cations that only share an edge. A bond is listed as broken or made only if their distance also changes by more than 0.5 Å.", "cells_with_a_value": 5, "doubts": ["Some of these results are doubtful; see the notes after them."], "median_barrier_to_permeation_eV": {"r²SCAN+rVV10": 0.55, "rev-vdW-DF2": 0.74, "PBE0-D3(BJ)": 0.69, "r²SCAN": 0.72}, "methods_with_dispersion_agree_on_that": {"on_the_sign": true, "spread_eV": 0.19, "as_a_percent_of_r²SCAN+rVV10's": 35}, "median_barrier_to_diffusion_eV": {"r²SCAN+rVV10": 1.03, "rev-vdW-DF2": 1.09, "PBE0-D3(BJ)": 1.01, "r²SCAN": 1.03}, "r²SCAN+rVV10's_medians_with_the_gas's_zero-point_energy_eV": {"permeation": 0.64, "diffusion": 1.05}, "rough_permeability": {"about": "By transition-state theory at each cell's highest top alone: (kT/h) × (q_top/q_gas) × exp(−E/kT) × L²/(3V) ÷ RT. E is the barrier to permeation with no zero-point energy, L the path's repeat and V the cell's volume. q_top is the partition function of the gas's vibrations there, less the lowest, and q_gas the free ideal gas's in a unit volume, both from the bottoms of their wells. Every method takes r²SCAN+rVV10's vibrations. For a dilute gas, the flux through a film is this times the difference in pressure, divided by the thickness. It leaves out other paths and tops, tunnelling, the film's own motion and any change in the film on heating. It's therefore uncertain by a power of ten at best, and by many where the barrier is high, the film is cold or the cells differ. At 25 °C the median cell's lowest site would be half full at about 1e4 Pa, above which the gas isn't dilute and this may not hold.", "median_log10_of_mol_per_m_s_Pa": {"25 °C": {"r²SCAN+rVV10": -25.6, "rev-vdW-DF2": -28.9, "PBE0-D3(BJ)": -28.0, "r²SCAN": -28.5}, "200 °C": {"r²SCAN+rVV10": -21.8, "rev-vdW-DF2": -23.9, "PBE0-D3(BJ)": -23.4, "r²SCAN": -23.7}, "400 °C": {"r²SCAN+rVV10": -19.9, "rev-vdW-DF2": -21.4, "PBE0-D3(BJ)": -21.0, "r²SCAN": -21.2}, "900 °C": {"r²SCAN+rVV10": -17.8, "rev-vdW-DF2": -18.7, "PBE0-D3(BJ)": -18.5, "r²SCAN": -18.6}}, "r²SCAN+rVV10's_in_each_cell": {"25 °C": [-33.7, -20.3, -25.6, -25.3, -27.9], "200 °C": [-27.1, -18.4, -21.8, -21.6, -23.2], "400 °C": [-23.7, -17.4, -19.9, -19.8, -20.8], "900 °C": [-20.2, -16.4, -17.8, -17.8, -18.3]}}, "by_cell": {"cell 1": {"search": "The potential tried 74 windows and relaxed 56 hops among 83 sites, in 32,158 force calls. The path repeats after 11.4 Å. DFT was run at 1 of its 8 tops, and at 6 of rival paths.", "highest_top": {"energy_above_the_free_gas_eV": {"r²SCAN+rVV10": 1.01, "rev-vdW-DF2": 1.18, "PBE0-D3(BJ)": 1.16, "r²SCAN": 1.18}, "r²SCAN+rVV10": {"it_is": "a converged saddle", "zero-point_energy_above_the_free_gas's_eV": 0.1, "gas's_wavenumbers_per_cm": [340, 450, 740, 1130, 3040], "gas's_bonds_Å": [0.976], "nearest_contacts_Å": "H···O 1.38, H···O 2.28, F···O 2.28, H···Si 2.33, F···O 2.49, F···Si 2.52", "gas's_Bader_charge": -0.07, "from_its_centre_to_the_untouched_film's_nearest_atom_Å": 1.8, "film's_largest_move_Å": "O 0.53", "film's_strain_energy_eV": 0.74, "film's_bonds_changed": "none", "gas's_atoms_from_its_centre_Å": "F 0.04 -0.02 -0.01; H -0.84 0.35 0.16", "film's_atoms_within_4_Å_of_that_centre": "O -2.11 0.78 -0.18; O 0.36 1.50 1.72; O 1.18 -1.68 -1.10; Si 0.89 0.11 2.36; O 1.99 -0.60 1.42; O -1.42 -0.94 -1.93; Si 1.90 -1.83 0.34; Si 0.00 -1.71 -2.20; Si -2.06 0.54 -1.82; O -0.30 -0.97 2.65; O -1.11 1.67 -2.45; O 0.56 3.18 -1.14; O 1.25 -3.11 1.11; Si -3.04 1.71 0.78; Si -0.53 2.69 2.31; O -2.05 2.62 1.69; O 0.59 -1.16 -3.61; O 3.57 -0.20 -1.55; Si -0.62 3.20 -2.26"}}, "barrier_to_diffusion_eV": {"r²SCAN+rVV10": 1.5, "rev-vdW-DF2": 1.51, "PBE0-D3(BJ)": 1.45, "r²SCAN": 1.48}, "the_step_across_that_top_in_r²SCAN+rVV10": {"gas's_move_Å": 3.7, "film's_largest_move_Å": 0.5, "smallest_ring_found_that_the_gas_passes_through": "Si₆O₆", "top_above_the_minima_on_its_two_sides,_at_the_relaxations'_settings_eV": [1.17, 1.15]}}, "cell 2": {"search": "The potential tried 71 windows and relaxed 19 hops among 64 sites, in 15,504 force calls. The path repeats after 11.6 Å. DFT was run at 5 of its 11 tops, and at 1 of rival paths.", "highest_top": {"energy_above_the_free_gas_eV": {"r²SCAN+rVV10": 0.25, "rev-vdW-DF2": 0.45, "PBE0-D3(BJ)": 0.37, "r²SCAN": 0.41}, "r²SCAN+rVV10": {"it_is": "a converged saddle", "zero-point_energy_above_the_free_gas's_eV": 0.08, "gas's_wavenumbers_per_cm": [190, 330, 610, 790, 3500], "gas's_bonds_Å": [0.954], "nearest_contacts_Å": "H···O 1.61, F···O 2.44, H···Si 2.50, F···O 2.52, F···Si 2.63, F···O 2.67", "gas's_Bader_charge": -0.05, "from_its_centre_to_the_untouched_film's_nearest_atom_Å": 2.1, "film's_largest_move_Å": "O 0.37", "film's_strain_energy_eV": 0.38, "film's_bonds_changed": "none", "gas's_atoms_from_its_centre_Å": "F 0.01 0.04 -0.02; H -0.25 -0.74 0.45", "film's_atoms_within_4_Å_of_that_centre": "O 0.17 -2.14 1.13; O -2.14 1.11 -0.39; O 2.39 -0.76 0.17; Si -1.10 2.30 -0.76; O 0.04 1.97 -1.87; O -0.07 2.79 0.37; Si 1.84 -2.01 0.98; O 2.43 0.85 -1.91; O -2.50 -0.20 2.05; Si -3.08 0.82 0.88; Si 1.67 2.25 -1.83; Si 3.25 -0.25 -1.10; O 0.70 2.38 2.75; Si -0.37 -3.04 2.41; O 2.37 -1.82 2.52; Si 0.30 3.55 1.69"}}, "barrier_to_diffusion_eV": {"r²SCAN+rVV10": 0.77, "rev-vdW-DF2": 0.9, "PBE0-D3(BJ)": 0.78, "r²SCAN": 0.77}, "the_step_across_that_top_in_r²SCAN+rVV10": {"gas's_move_Å": 4.1, "film's_largest_move_Å": 0.2, "smallest_ring_found_that_the_gas_passes_through": "Si₁₀O₁₀", "top_above_the_minima_on_its_two_sides,_at_the_relaxations'_settings_eV": [0.71, 0.45]}}, "cell 3": {"search": "The potential tried 73 windows and relaxed 81 hops among 78 sites, in 45,712 force calls. The path repeats after 11.6 Å. DFT was run at 2 of its 12 tops, and at 6 of rival paths.", "highest_top": {"energy_above_the_free_gas_eV": {"r²SCAN+rVV10": 0.55, "rev-vdW-DF2": 0.74, "PBE0-D3(BJ)": 0.69, "r²SCAN": 0.72}, "r²SCAN+rVV10": {"it_is": "a converged saddle", "zero-point_energy_above_the_free_gas's_eV": 0.09, "gas's_wavenumbers_per_cm": [230, 350, 680, 950, 3350], "gas's_bonds_Å": [0.961], "nearest_contacts_Å": "H···O 1.57, H···O 2.32, F···O 2.36, H···O 2.38, H···Si 2.39, F···O 2.58", "gas's_Bader_charge": -0.05, "from_its_centre_to_the_untouched_film's_nearest_atom_Å": 1.78, "film's_largest_move_Å": "O 0.60", "film's_strain_energy_eV": 0.61, "film's_bonds_changed": "none", "gas's_atoms_from_its_centre_Å": "F 0.03 0.00 -0.04; H -0.50 -0.08 0.76", "film's_atoms_within_4_Å_of_that_centre": "O 1.08 2.08 0.37; O -1.24 -0.82 1.93; O -1.19 -2.12 -0.25; O -0.10 -0.70 -2.52; Si -0.49 -2.06 -1.70; Si -0.40 2.68 0.38; O -1.44 1.95 1.38; Si -0.99 -2.35 1.34; O -1.11 2.62 -1.08; O 3.06 0.32 -0.10; Si 2.63 1.74 0.57; O 0.92 -2.81 -1.45; O 0.44 -2.89 1.84; O -3.56 0.87 0.29; O -2.24 0.96 -2.91; Si -1.36 -0.43 3.53; Si -3.05 1.89 1.43; Si 0.98 -0.62 -3.73; Si -1.63 2.44 -2.60"}}, "barrier_to_diffusion_eV": {"r²SCAN+rVV10": 1.03, "rev-vdW-DF2": 1.09, "PBE0-D3(BJ)": 1.01, "r²SCAN": 1.03}, "the_step_across_that_top_in_r²SCAN+rVV10": {"gas's_move_Å": 3.9, "film's_largest_move_Å": 0.3, "smallest_ring_found_that_the_gas_passes_through": "Si₉O₉", "larger_ring_found_around_the_gas_at_the_top": "Si₁₀O₁₀", "top_above_the_minima_on_its_two_sides,_at_the_relaxations'_settings_eV": [0.76, 0.38]}}, "cell 4": {"search": "The potential tried 72 windows and relaxed 58 hops among 75 sites, in 39,000 force calls. The path repeats after 11.7 Å. DFT was run at 2 of its 7 tops, and at 7 of rival paths.", "highest_top": {"energy_above_the_free_gas_eV": {"r²SCAN+rVV10": 0.53, "rev-vdW-DF2": 0.74, "PBE0-D3(BJ)": 0.69, "r²SCAN": 0.7}, "r²SCAN+rVV10": {"it_is": "a converged saddle", "zero-point_energy_above_the_free_gas's_eV": 0.09, "gas's_wavenumbers_per_cm": [250, 330, 720, 970, 3300], "gas's_bonds_Å": [0.963], "nearest_contacts_Å": "H···O 1.55, H···O 2.37, F···Si 2.45, F···O 2.46, F···O 2.47, H···O 2.52", "gas's_Bader_charge": -0.05, "from_its_centre_to_the_untouched_film's_nearest_atom_Å": 1.9, "film's_largest_move_Å": "O 0.52", "film's_strain_energy_eV": 0.56, "film's_bonds_changed": "none", "gas's_atoms_from_its_centre_Å": "F 0.04 0.00 0.02; H -0.78 -0.07 -0.46", "film's_atoms_within_4_Å_of_that_centre": "O -0.10 -2.34 -0.42; O -2.15 0.15 -1.17; Si -0.59 2.13 1.07; O 0.00 2.42 -0.42; O 0.38 1.32 2.09; O -2.11 1.54 0.95; O 0.68 -1.79 2.23; Si -0.01 -2.80 1.12; O 1.75 1.14 -2.20; Si 0.15 -2.28 -2.01; Si 1.21 2.51 -1.51; O -0.87 -1.30 -2.78; Si -3.11 1.03 -0.19; Si -1.99 -0.17 -2.75; O 1.65 -1.88 -2.39; O 2.93 0.48 1.94; Si 1.90 1.58 2.56; O -1.54 -3.11 1.58"}}, "barrier_to_diffusion_eV": {"r²SCAN+rVV10": 0.99, "rev-vdW-DF2": 1.05, "PBE0-D3(BJ)": 0.99, "r²SCAN": 0.99}, "the_step_across_that_top_in_r²SCAN+rVV10": {"gas's_move_Å": 4.2, "film's_largest_move_Å": 0.4, "smallest_ring_found_that_the_gas_passes_through": "Si₈O₈", "larger_ring_found_around_the_gas_at_the_top": "Si₉O₉", "top_above_the_minima_on_its_two_sides,_at_the_relaxations'_settings_eV": [0.41, 0.71]}}, "cell 5": {"search": "The potential tried 74 windows and relaxed 69 hops among 71 sites, in 39,582 force calls. The path repeats after 11.8 Å. DFT was run at 3 of its 10 tops, and at 9 of rival paths.", "highest_top": {"energy_above_the_free_gas_eV": {"r²SCAN+rVV10": 0.7, "rev-vdW-DF2": 0.92, "PBE0-D3(BJ)": 0.83, "r²SCAN": 0.87}, "r²SCAN+rVV10": {"it_is": "a converged saddle", "zero-point_energy_above_the_free_gas's_eV": 0.08, "gas's_wavenumbers_per_cm": [160, 340, 660, 930, 3370], "gas's_bonds_Å": [0.96], "nearest_contacts_Å": "H···O 1.58, H···Si 2.34, F···O 2.44, F···O 2.49, F···O 2.53, F···Si 2.76", "gas's_Bader_charge": -0.05, "from_its_centre_to_the_untouched_film's_nearest_atom_Å": 1.87, "film's_largest_move_Å": "O 0.61", "film's_strain_energy_eV": 0.67, "film's_bonds_changed": "none", "gas's_atoms_from_its_centre_Å": "F 0.02 -0.04 0.00; H -0.37 0.83 -0.08", "film's_atoms_within_4_Å_of_that_centre": "O -0.03 2.37 -0.23; O -0.81 -1.26 -1.94; O 1.47 1.19 1.60; O -2.10 -1.36 0.45; Si 1.54 2.13 0.33; Si 0.30 -0.41 -2.71; O 1.76 -0.70 -2.12; Si -2.22 -1.49 -1.19; Si 0.70 0.52 2.83; O -0.92 0.78 2.75; O 2.50 1.48 -0.80; O 0.13 1.21 -2.83; O 1.06 -1.07 2.80; Si 3.00 0.14 -1.59; Si -2.18 -2.49 1.65; O -3.17 -0.44 -1.96; Si -0.59 3.79 -0.85; O 3.76 -0.96 -0.68"}}, "barrier_to_diffusion_eV": {"r²SCAN+rVV10": 1.22, "rev-vdW-DF2": 1.33, "PBE0-D3(BJ)": 1.24, "r²SCAN": 1.23}, "the_step_across_that_top_in_r²SCAN+rVV10": {"gas's_move_Å": 4.4, "film's_largest_move_Å": 0.2, "smallest_ring_found_that_the_gas_passes_through": "Si₁₀O₁₀", "top_above_the_minima_on_its_two_sides,_at_the_relaxations'_settings_eV": [1.06, 0.88]}}}, "notes_on_the_results": {"doubts": ["The search in cell 4 stopped at its limit, so a lower path is more likely to have been missed there."]}, "run_times": ["r²SCAN+rVV10 relaxation and vibrations of the free gas, in VASP (2 atoms): 341 s on 16 vCPUs (Intel Xeon).", "single points in r²SCAN+rVV10, then rev-vdW-DF2, then r²SCAN, then PBE0-D3(BJ), in VASP, 16 runs (2 to 122 atoms): 238 to 1,996 s each on 16 vCPUs (AMD EPYC, Intel Xeon).", "r²SCAN+rVV10 relaxation of the film alone, in VASP, 10 runs (120 atoms): 204 to 891 s each on 16 vCPUs (AMD EPYC, Intel Xeon).", "the search for sites and paths with the learned potential PET-MAD-S 1.6, 5 runs (122 atoms): 4,424 to 10,651 s each on 16 vCPUs (AMD EPYC).", "r²SCAN+rVV10 relaxation of the gas at a site, in VASP, 20 runs (122 atoms): 212 to 711 s each on 16 vCPUs (AMD EPYC, Intel Xeon).", "r²SCAN+rVV10 search for the saddle at a top, in VASP, 42 runs (122 atoms): 341 to 2,843 s each on 16 vCPUs (AMD EPYC, Intel Xeon).", "r²SCAN+rVV10 relaxations from both sides of the highest top, in VASP, 5 runs (122 atoms): 1,639 to 3,390 s each on 16 vCPUs (AMD EPYC, Intel Xeon).", "single points in r²SCAN+rVV10, in VASP, 10 runs (120 atoms): 224 to 348 s each on 16 vCPUs (AMD EPYC, Intel Xeon).", "r²SCAN+rVV10 vibrations of the gas in the held film, in VASP, 10 runs (122 atoms): 574 to 966 s each on 16 vCPUs (AMD EPYC, Intel Xeon)."]}